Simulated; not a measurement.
{"formula": "Li2La2Ti3O10", "space_group": "I4/mmm", "property": "electric field gradients and quadrupole couplings", "method": {"name": "r²SCAN", "program": "dft", "known_error": "In our tests on 74 crystals, 83 quadrupole couplings of various elements lay typically 10% from the measured ones, and within 25% four times in five, though small ones can be far off."}, "notes": ["The gradients are for atoms at rest. Vzz is the tensor's principal value of largest size. A coupling is the size of eQVzz/h, for the isotope's tabulated quadrupole moment Q (Stone, IAEA, INDC(NDS)-0833, 2021). A site's number counts its element's sites in the structure's order.", "The remaining notes are on the crystal's structure and ground state.", "The gap in r²SCAN is typically 20 to 30% too narrow, by our tests."], "structure": {"cell": {"a": 3.851, "c": 26.351}, "sites": [["Li", "4d", 0, 0.5, 0.25], ["La", "4e", 0, 0, 0.4183], ["Ti", "2a", 0, 0, 0], ["Ti", "4e", 0, 0, 0.1591], ["O", "4c", 0, 0.5, 0], ["O", "4e", 0, 0, 0.0731], ["O", "4e", 0, 0, 0.2261], ["O", "8g", 0, 0.5, 0.144]], "relaxed_in": "r²SCAN", "starting_structure": "a calculated one from the Materials Project"}, "values": {"sites": {"Li": {"Vzz_1e21_V_per_m2": 0.22, "asymmetry": 0.0, "isotope": "7Li", "quadrupole_coupling_size_MHz": 0.215, "highest_NQR_line_MHz": 0.108}, "La": {"Vzz_1e21_V_per_m2": 1.76, "asymmetry": 0.0, "Vzz_axis": "along c", "isotope": "139La", "quadrupole_coupling_size_MHz": 8.76, "highest_NQR_line_MHz": 1.88}, "Ti1": {"Vzz_1e21_V_per_m2": -1.34, "asymmetry": 0.0, "isotope": "49Ti", "quadrupole_coupling_size_MHz": 8.01, "highest_NQR_line_MHz": 1.72}, "Ti2": {"Vzz_1e21_V_per_m2": -0.97, "asymmetry": 0.0, "isotope": "49Ti", "quadrupole_coupling_size_MHz": 5.81, "highest_NQR_line_MHz": 1.24}, "O1": {"Vzz_1e21_V_per_m2": 0.012, "asymmetry": 0.2, "isotope": "17O", "quadrupole_coupling_size_MHz": 0.0074, "highest_NQR_line_MHz": 0.0022}, "O2": {"Vzz_1e21_V_per_m2": -0.39, "asymmetry": 0.0, "isotope": "17O", "quadrupole_coupling_size_MHz": 0.244, "highest_NQR_line_MHz": 0.073}, "O3": {"Vzz_1e21_V_per_m2": -1.22, "asymmetry": 0.0, "isotope": "17O", "quadrupole_coupling_size_MHz": 0.753, "highest_NQR_line_MHz": 0.226}, "O4": {"Vzz_1e21_V_per_m2": 2.22, "asymmetry": 0.33, "isotope": "17O", "quadrupole_coupling_size_MHz": 1.37, "highest_NQR_line_MHz": 0.404}}}, "ground_state": {"method": "r²SCAN", "program": "dft", "energy_above_hull_meV_per_atom": 15, "magnetic_order": "none"}, "run_times": {"this_property": ["r²SCAN single point with electric field gradients (17 atoms, 200 k-points): 16 s on 4 vCPUs (AMD EPYC)."]}}